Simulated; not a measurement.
{"formula": "CaHfS3", "space_group": "Pnma", "property": "shifts of the vibrations at Γ with pressure", "method": {"name": "harmonic modes at Γ, from force constants by perturbation theory in r²SCAN, in cells with 2% less and more volume, with the shape and atoms relaxed", "program": "The DFT code, with our own scripts for the modes and their slopes", "known_error": "In our tests on 14 insulators without moments, half of 62 measured slopes, all under 10 cm⁻¹ per GPa, were met within 0.4, and nine in ten within 1.1."}, "notes": ["A Grüneisen parameter is −d ln ν/d ln V, and a slope is that times the frequency over the bulk modulus, both at zero pressure and 0 K.", "Under 50 cm⁻¹ neither a Grüneisen parameter nor a slope counts as a value, since a small error in the forces can change them much.", "In our tests, two codes' Grüneisen parameters differed by up to 0.15 for lines above 170 cm⁻¹, and mostly by up to 0.4 for those from 90 to 150, and none under 90 was compared. For a line near 90 cm⁻¹ that pressure softens fast, they were −5.9 and −4.4.", "Polar modes are taken at their transverse frequencies.", "The values leave out spin–orbit coupling.", "The remaining notes are on the crystal's structure and ground state.", "The gap in r²SCAN is typically 20 to 30% too narrow, by our tests."], "values": {"highest_mode_slope_cm-1_per_GPa": 4.9, "highest_mode_gruneisen_parameter": 0.91, "least_gruneisen_parameter_of_modes_from_50_cm-1": 0.4, "modes": [{"frequency_cm-1": 37, "symmetry": "Au", "allowed_in": "neither Raman nor infrared", "gruneisen_parameter": null, "slope_cm-1_per_GPa": null, "kinetic_energy_and_motion": "Hf 73%, S 18%"}, {"frequency_cm-1": 54, "symmetry": "B2u", "allowed_in": "infrared", "gruneisen_parameter": 1.0, "slope_cm-1_per_GPa": 0.7, "kinetic_energy_and_motion": "Hf 91%"}, {"frequency_cm-1": 66, "symmetry": "Au", "allowed_in": "neither Raman nor infrared", "gruneisen_parameter": 1.9, "slope_cm-1_per_GPa": 1.6, "kinetic_energy_and_motion": "Hf 97%"}, {"frequency_cm-1": 80, "symmetry": "B1u", "allowed_in": "infrared", "gruneisen_parameter": 1.7, "slope_cm-1_per_GPa": 1.8, "kinetic_energy_and_motion": "Hf 61%, S 21%, Ca 18%"}, {"frequency_cm-1": 84, "symmetry": "B2u", "allowed_in": "infrared", "gruneisen_parameter": 1.8, "slope_cm-1_per_GPa": 1.9, "kinetic_energy_and_motion": "Hf 60%, Ca 23%, S 17%"}, {"frequency_cm-1": 85, "symmetry": "B3u", "allowed_in": "infrared", "gruneisen_parameter": 0.7, "slope_cm-1_per_GPa": 0.8, "kinetic_energy_and_motion": "Hf 62%, S 24%"}, {"frequency_cm-1": 88, "symmetry": "Au", "allowed_in": "neither Raman nor infrared", "gruneisen_parameter": 2.0, "slope_cm-1_per_GPa": 2.3, "kinetic_energy_and_motion": "Ca 40%, S 37%, Hf 23%"}, {"frequency_cm-1": 93, "symmetry": "B1u", "allowed_in": "infrared", "gruneisen_parameter": 0.4, "slope_cm-1_per_GPa": 0.5, "kinetic_energy_and_motion": "Hf 48%, S 31%, Ca 21%"}, {"frequency_cm-1": 104, "symmetry": "B3u", "allowed_in": "infrared", "gruneisen_parameter": 2.0, "slope_cm-1_per_GPa": 2.7, "kinetic_energy_and_motion": "Ca 42%, Hf 34%, S 24%"}, {"frequency_cm-1": 110, "symmetry": "B2g", "allowed_in": "Raman", "gruneisen_parameter": 1.0, "slope_cm-1_per_GPa": 1.5, "kinetic_energy_and_motion": "Ca 61%, S 39%"}, {"frequency_cm-1": 119, "symmetry": "B3g", "allowed_in": "Raman", "gruneisen_parameter": 2.8, "slope_cm-1_per_GPa": 4.4, "kinetic_energy_and_motion": "Ca 86%"}, {"frequency_cm-1": 122, "symmetry": "B1g", "allowed_in": "Raman", "gruneisen_parameter": 1.8, "slope_cm-1_per_GPa": 2.8, "kinetic_energy_and_motion": "S 68%, Ca 32%"}, {"frequency_cm-1": 123, "symmetry": "Ag", "allowed_in": "Raman", "gruneisen_parameter": 1.4, "slope_cm-1_per_GPa": 2.3, "kinetic_energy_and_motion": "S 62%, Ca 38%"}, {"frequency_cm-1": 124, "symmetry": "B2u", "allowed_in": "infrared", "gruneisen_parameter": 3.1, "slope_cm-1_per_GPa": 5.0, "kinetic_energy_and_motion": "S 77%"}, {"frequency_cm-1": 125, "symmetry": "B3u", "allowed_in": "infrared", "gruneisen_parameter": 0.9, "slope_cm-1_per_GPa": 1.5, "kinetic_energy_and_motion": "Hf 67%, S 29%"}, {"frequency_cm-1": 134, "symmetry": "Au", "allowed_in": "neither Raman nor infrared", "gruneisen_parameter": 1.7, "slope_cm-1_per_GPa": 2.9, "kinetic_energy_and_motion": "Hf 61%, Ca 22%, S 18%"}, {"frequency_cm-1": 139, "symmetry": "Ag", "allowed_in": "Raman", "gruneisen_parameter": 2.4, "slope_cm-1_per_GPa": 4.3, "kinetic_energy_and_motion": "Ca 60%, S 40%"}, {"frequency_cm-1": 147, "symmetry": "Au", "allowed_in": "neither Raman nor infrared", "gruneisen_parameter": 0.9, "slope_cm-1_per_GPa": 1.8, "kinetic_energy_and_motion": "S 71%, Hf 17%"}, {"frequency_cm-1": 147, "symmetry": "B1u", "allowed_in": "infrared", "gruneisen_parameter": 1.2, "slope_cm-1_per_GPa": 2.2, "kinetic_energy_and_motion": "Ca 48%, Hf 40%"}, {"frequency_cm-1": 154, "symmetry": "B1u", "allowed_in": "infrared", "gruneisen_parameter": 1.3, "slope_cm-1_per_GPa": 2.7, "kinetic_energy_and_motion": "S 85%"}, {"frequency_cm-1": 157, "symmetry": "B2g", "allowed_in": "Raman", "gruneisen_parameter": 1.3, "slope_cm-1_per_GPa": 2.6, "kinetic_energy_and_motion": "S 75%, Ca 25%"}, {"frequency_cm-1": 160, "symmetry": "Ag", "allowed_in": "Raman", "gruneisen_parameter": 1.2, "slope_cm-1_per_GPa": 2.5, "kinetic_energy_and_motion": "S 65%, Ca 35%"}, {"frequency_cm-1": 161, "symmetry": "B2u", "allowed_in": "infrared", "gruneisen_parameter": 1.2, "slope_cm-1_per_GPa": 2.6, "kinetic_energy_and_motion": "Hf 59%, Ca 37%"}, {"frequency_cm-1": 163, "symmetry": "B3u", "allowed_in": "infrared", "gruneisen_parameter": 1.2, "slope_cm-1_per_GPa": 2.5, "kinetic_energy_and_motion": "S 93%"}, {"frequency_cm-1": 164, "symmetry": "B1g", "allowed_in": "Raman", "gruneisen_parameter": 1.7, "slope_cm-1_per_GPa": 3.6, "kinetic_energy_and_motion": "S 60%, Ca 40%"}, {"frequency_cm-1": 172, "symmetry": "B3g", "allowed_in": "Raman", "gruneisen_parameter": 0.87, "slope_cm-1_per_GPa": 1.9, "kinetic_energy_and_motion": "S 91%"}, {"frequency_cm-1": 179, "symmetry": "B1u", "allowed_in": "infrared", "gruneisen_parameter": 1.5, "slope_cm-1_per_GPa": 3.5, "kinetic_energy_and_motion": "S 60%, Hf 37%"}, {"frequency_cm-1": 179, "symmetry": "B2g", "allowed_in": "Raman", "gruneisen_parameter": 1.16, "slope_cm-1_per_GPa": 2.7, "kinetic_energy_and_motion": "Ca 51%, S 49%"}, {"frequency_cm-1": 185, "symmetry": "Ag", "allowed_in": "Raman", "gruneisen_parameter": 1.43, "slope_cm-1_per_GPa": 3.4, "kinetic_energy_and_motion": "S 70%, Ca 30%"}, {"frequency_cm-1": 195, "symmetry": "B3u", "allowed_in": "infrared", "gruneisen_parameter": 1.82, "slope_cm-1_per_GPa": 4.6, "kinetic_energy_and_motion": "S 37%, Ca 36%, Hf 27%"}, {"frequency_cm-1": 200, "symmetry": "B2u", "allowed_in": "infrared", "gruneisen_parameter": 2.55, "slope_cm-1_per_GPa": 6.6, "kinetic_energy_and_motion": "S 71%, Hf 17%; stretches Hf–S"}, {"frequency_cm-1": 202, "symmetry": "B3u", "allowed_in": "infrared", "gruneisen_parameter": 1.88, "slope_cm-1_per_GPa": 4.9, "kinetic_energy_and_motion": "Ca 60%, S 20%, Hf 20%"}, {"frequency_cm-1": 207, "symmetry": "B2g", "allowed_in": "Raman", "gruneisen_parameter": 2.05, "slope_cm-1_per_GPa": 5.5, "kinetic_energy_and_motion": "S 59%, Ca 41%"}, {"frequency_cm-1": 209, "symmetry": "Au", "allowed_in": "neither Raman nor infrared", "gruneisen_parameter": 2.12, "slope_cm-1_per_GPa": 5.8, "kinetic_energy_and_motion": "S 59%, Hf 24%, Ca 18%"}, {"frequency_cm-1": 216, "symmetry": "B1g", "allowed_in": "Raman", "gruneisen_parameter": 1.96, "slope_cm-1_per_GPa": 5.5, "kinetic_energy_and_motion": "S 75%, Ca 25%"}, {"frequency_cm-1": 218, "symmetry": "B1u", "allowed_in": "infrared", "gruneisen_parameter": 1.17, "slope_cm-1_per_GPa": 3.3, "kinetic_energy_and_motion": "Hf 40%, S 33%, Ca 27%"}, {"frequency_cm-1": 231, "symmetry": "B1u", "allowed_in": "infrared", "gruneisen_parameter": 1.94, "slope_cm-1_per_GPa": 5.8, "kinetic_energy_and_motion": "S 56%, Ca 41%"}, {"frequency_cm-1": 239, "symmetry": "B3u", "allowed_in": "infrared", "gruneisen_parameter": 1.48, "slope_cm-1_per_GPa": 4.6, "kinetic_energy_and_motion": "S 81%"}, {"frequency_cm-1": 241, "symmetry": "Ag", "allowed_in": "Raman", "gruneisen_parameter": 1.65, "slope_cm-1_per_GPa": 5.2, "kinetic_energy_and_motion": "S 85%, Ca 15%"}, {"frequency_cm-1": 244, "symmetry": "B3g", "allowed_in": "Raman", "gruneisen_parameter": 1.58, "slope_cm-1_per_GPa": 5.0, "kinetic_energy_and_motion": "S 95%"}, {"frequency_cm-1": 252, "symmetry": "B1u", "allowed_in": "infrared", "gruneisen_parameter": 2.03, "slope_cm-1_per_GPa": 6.7, "kinetic_energy_and_motion": "S 77%, Ca 20%"}, {"frequency_cm-1": 254, "symmetry": "B2g", "allowed_in": "Raman", "gruneisen_parameter": 1.24, "slope_cm-1_per_GPa": 4.1, "kinetic_energy_and_motion": "S 100%"}, {"frequency_cm-1": 258, "symmetry": "B3u", "allowed_in": "infrared", "gruneisen_parameter": 1.74, "slope_cm-1_per_GPa": 5.8, "kinetic_energy_and_motion": "S 65%, Ca 22%"}, {"frequency_cm-1": 259, "symmetry": "Ag", "allowed_in": "Raman", "gruneisen_parameter": 2.1, "slope_cm-1_per_GPa": 7.1, "kinetic_energy_and_motion": "S 79%, Ca 21%"}, {"frequency_cm-1": 269, "symmetry": "B2g", "allowed_in": "Raman", "gruneisen_parameter": 1.97, "slope_cm-1_per_GPa": 6.9, "kinetic_energy_and_motion": "S 78%, Ca 22%"}, {"frequency_cm-1": 282, "symmetry": "B2u", "allowed_in": "infrared", "gruneisen_parameter": 1.58, "slope_cm-1_per_GPa": 5.8, "kinetic_energy_and_motion": "S 97%; stretches Hf–S"}, {"frequency_cm-1": 283, "symmetry": "Au", "allowed_in": "neither Raman nor infrared", "gruneisen_parameter": 1.88, "slope_cm-1_per_GPa": 6.9, "kinetic_energy_and_motion": "S 97%; stretches Hf–S"}, {"frequency_cm-1": 293, "symmetry": "B3u", "allowed_in": "infrared", "gruneisen_parameter": 1.5, "slope_cm-1_per_GPa": 5.7, "kinetic_energy_and_motion": "S 96%; stretches Hf–S"}, {"frequency_cm-1": 297, "symmetry": "B2u", "allowed_in": "infrared", "gruneisen_parameter": 1.68, "slope_cm-1_per_GPa": 6.5, "kinetic_energy_and_motion": "S 97%; stretches Hf–S"}, {"frequency_cm-1": 301, "symmetry": "Au", "allowed_in": "neither Raman nor infrared", "gruneisen_parameter": 1.54, "slope_cm-1_per_GPa": 6.0, "kinetic_energy_and_motion": "S 97%; stretches Hf–S"}, {"frequency_cm-1": 306, "symmetry": "B1u", "allowed_in": "infrared", "gruneisen_parameter": 1.42, "slope_cm-1_per_GPa": 5.6, "kinetic_energy_and_motion": "S 96%; stretches Hf–S"}, {"frequency_cm-1": 311, "symmetry": "B3g", "allowed_in": "Raman", "gruneisen_parameter": 1.58, "slope_cm-1_per_GPa": 6.4, "kinetic_energy_and_motion": "S 100%; stretches Hf–S"}, {"frequency_cm-1": 311, "symmetry": "B1g", "allowed_in": "Raman", "gruneisen_parameter": 1.54, "slope_cm-1_per_GPa": 6.2, "kinetic_energy_and_motion": "S 100%; stretches Hf–S"}, {"frequency_cm-1": 317, "symmetry": "Ag", "allowed_in": "Raman", "gruneisen_parameter": 1.47, "slope_cm-1_per_GPa": 6.1, "kinetic_energy_and_motion": "S 99%; stretches Hf–S"}, {"frequency_cm-1": 387, "symmetry": "B1g", "allowed_in": "Raman", "gruneisen_parameter": 1.06, "slope_cm-1_per_GPa": 5.3, "kinetic_energy_and_motion": "S 97%; stretches Hf–S"}, {"frequency_cm-1": 400, "symmetry": "B2g", "allowed_in": "Raman", "gruneisen_parameter": 0.87, "slope_cm-1_per_GPa": 4.5, "kinetic_energy_and_motion": "S 100%; stretches Hf–S"}, {"frequency_cm-1": 416, "symmetry": "B3g", "allowed_in": "Raman", "gruneisen_parameter": 0.91, "slope_cm-1_per_GPa": 4.9, "kinetic_energy_and_motion": "S 100%; stretches Hf–S"}], "bulk_modulus_GPa": 77, "percent_change_of_axes_for_1_percent_of_volume": {"a": 0.22, "b": 0.33, "c": 0.45}}, "structure": {"cell": {"a": 6.999, "b": 9.562, "c": 6.533}, "sites": [["Ca", "4c", 0.0908, 0.25, 0.4681], ["Hf", "4a", 0, 0, 0], ["S", "4c", 0.4672, 0.25, 0.622], ["S", "8d", 0.1911, 0.5616, 0.6841]], "relaxed_in": "r²SCAN", "starting_structure": "a calculated one from the Materials Project"}, "ground_state": {"method": "r²SCAN", "program": "dft", "energy_above_hull_meV_per_atom": 30, "magnetic_order": "none"}, "notes_on_the_results": {"notes": ["A separate calculation of its harmonic spectrum, by frozen waves, found no imaginary mode at its own wavevectors."]}, "run_times": {"this_property": ["r²SCAN relaxation in a fixed cell, 6 runs (20 atoms, 96 k-points): from 11 s (1 step) to 29 s (4 steps) on 16 vCPUs (AMD EPYC), summing to 2.0 min.", "r²SCAN DFPT Γ-point phonons with their ground state, 3 runs (20 atoms, 36 k-points): 48 to 98 s each on 16 vCPUs, summing to 3.6 min.", "Together these used 89 vCPU-minutes."]}}